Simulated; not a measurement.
{"formula": "Sc3ZrN4", "space_group": "Cmmm", "property": "electric field gradients and quadrupole couplings", "method": {"name": "r²SCAN", "program": "dft", "known_error": "In our tests on 74 crystals, 83 quadrupole couplings of various elements lay typically 10% from the measured ones, and within 25% four times in five, though small ones can be far off."}, "notes": ["The gradients are for atoms at rest. Vzz is the tensor's principal value of largest size. A coupling is the size of eQVzz/h, for the isotope's tabulated quadrupole moment Q (Stone, IAEA, INDC(NDS)-0833, 2021). A site's number counts its element's sites in the structure's order."], "caution": "Some of these results are doubtful; see the notes after them.", "structure": {"cell": {"a": 6.39, "b": 9.029, "c": 3.197}, "sites": [["Sc", "2a", 0, 0, 0], ["Sc", "4f", 0.25, 0.25, 0.5], ["Zr", "2b", 0.5, 0, 0], ["N", "4h", 0.251, 0, 0.5], ["N", "4i", 0, 0.2512, 0]], "relaxed_in": "r²SCAN", "starting_structure": "a calculated one from the Alexandria database"}, "values": {"sites": {"Sc1": {"Vzz_1e21_V_per_m2": 0.16, "asymmetry": 0.96, "Vzz_axis": "along a", "isotope": "45Sc", "quadrupole_coupling_size_MHz": 0.836, "highest_NQR_line_MHz": 0.162}, "Sc2": {"Vzz_1e21_V_per_m2": 0.15, "asymmetry": 0.11, "Vzz_axis": "at 22° to its shortest bond (to N)", "isotope": "45Sc", "quadrupole_coupling_size_MHz": 0.777, "highest_NQR_line_MHz": 0.166}, "Zr": {"Vzz_1e21_V_per_m2": -0.97, "asymmetry": 0.32, "isotope": "91Zr", "quadrupole_coupling_size_MHz": 4.12, "highest_NQR_line_MHz": 1.21}, "N1": {"Vzz_1e21_V_per_m2": 0.15, "asymmetry": 0.13, "isotope": "14N", "quadrupole_coupling_size_MHz": 0.075, "highest_NQR_line_MHz": 0.059}, "N2": {"Vzz_1e21_V_per_m2": -0.27, "asymmetry": 0.06, "isotope": "14N", "quadrupole_coupling_size_MHz": 0.133, "highest_NQR_line_MHz": 0.102}}}, "ground_state": {"method": "r²SCAN", "program": "dft", "energy_above_hull_meV_per_atom": 0, "magnetic_order": "none"}, "notes_on_the_results": {"notes": ["At Zr, N1 and N2, a coarser mesh of k-points may change the gradient by up to a quarter, or by 0.04 × 10²¹ V/m² where it is small.", "Where the asymmetry is near 1, Vzz's sign and axis say little."]}, "run_times": {"this_property": ["r²SCAN single point with electric field gradients, 2 runs (8 atoms): 9 s (2,000 k-points) and 11 s (4,394 k-points) on 16 vCPUs."]}}